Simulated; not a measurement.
{"conductor": "CuAl2 (θ phase)", "boundary": "(112)[1-10] symmetric tilt boundary", "disorientation_deg": 59, "guest": "P in place of Al", "series": ["The resistance that guests add to the (112)[1-10] symmetric tilt boundary of CuAl2 (θ phase)", "The resistance that P adds to conductors' grain boundaries"], "method": "Landauer transmission at zero bias between two semi-infinite perfect crystals, from plane-wave PAW DFT in our DFT code, in r²SCAN, PBEsol and LAK (the meta-GGA of Lebeda, Aschebrock and Kümmel), all on one structure. The junction's potential comes from a slab of 275 atoms, with about 15 Å or more of each crystal, k-points that span 38 Å or more, a Gaussian smearing of 0.1 eV and no search for lower electronic states. Each crystal's potential comes from a bulk run of its own. The plane waves fade out smoothly around 450 eV in r²SCAN, 360 eV in PBEsol and 570 eV in LAK. The conductance per area, G, is averaged over the electrons' energies at 300 K, with the atoms at rest, and is summed over 443 inequivalent k-points in r²SCAN, which the program refined. With G₁ and G₂ the perfect crystals' ballistic conductances, the specific resistance is 1/G − (1/G₁ + 1/G₂)/2, a formula that takes the arriving electrons' directions to be randomised. 1 fΩ m² is 10⁻¹⁵ Ω m². Those sizes and methods are of the cell with 1.21 guests per nm². The clean boundary has the same cutoffs, in its own repeat.", "structure_found_by": "The clean boundary is flat, ordered and at 0 K. 14,672 trials on interatomic potentials, ranked by the learned potential PET-MAD, proposed its forms, at the crystal's own composition. r²SCAN relaxed the best in a periodic bicrystal, whose boundaries are about 12 Å apart, and this is the lowest that ended soundly, or the simplest that ties with it. It was then set between two perfect crystals at r²SCAN's lattice, which were held at the offset of that bicrystal's grains, and r²SCAN relaxed the 18 Å between them again, in a slab with about 7 Å or more of each. At 1.21 guests per nm², a learned potential proposed the guest's sites, r²SCAN relaxed 8 of them, and the lowest sound one was taken. Every cell was relaxed as a bicrystal with guests at one of its two boundaries, whose grains could part and slide, and then between perfect crystals as the clean one was. The guests are an ordered array, and not a random one. The dilute guest had no moment over 0.1 μB, so no cell has spin.", "tests": "On 15 ordered grain boundaries in 11 conductors, 25 Å of each crystal in the slab changed the resistance by at most 0.5%. Relaxing a region about 10 Å thicker around each of those boundaries changed its resistance by at most 2%. As a second code, SIESTA with TBtrans repeated 200 of our smaller ordered boundaries in PBEsol, on the same structures and by the same formula. Of those, 95 had a guest, and 183 were drawn at random. It gave no result on 2 more. Our DFT code's whole resistance differed from SIESTA's by a median 1.3%, and by at most 20%. In seven null tests, in which the guest was the host's own atom in a shaken supercell, the resistance came within 1.5% of the clean boundary's, and our margin for a real change is twice that. Without the refined run, what the guests add in the main method moved by a median 0.2% of the clean boundary's resistance, and by at most 3%, in 51 cells of 19 cases. A null test at copper's coherent twin was then 3.6% off, so without that run the margin is 7% at a boundary that reflects under a tenth.", "lab_check": "We found no usable measurement of what a known amount of an impurity adds to a boundary's resistance. On elemental metals' clean boundaries this method missed its lab check, as in earlier studies, since real polycrystals resisted up to several times as much.", "doubts": ["Some of these results are doubtful; see the notes after them."], "the_dilute_site": {"about": "In r²SCAN, PBEsol and RPBE, on r²SCAN's structures, scaled to each method's lattice, at a fixed length and at 0 K. A negative energy favours the boundary over the guest's lowest such site in the bulk. In 20 tests, twice the area moved such an energy by about 0.04 eV on average (3 to 6% of the mean size), and by 0.2 eV at most. The lab check above isn't of these energies.", "sort": "in place of Al", "distance_from_the_boundary's_plane_A": 0.43, "segregation_energy_eV": {"r²SCAN": -0.28, "PBEsol": -0.28, "RPBE": -0.25}}, "by_coverage": [{"guests_per_nm2": 1.21, "guests'_spacing_along_their_rows_and_between_those_A": [9.8, 8.5], "doubts": ["Some of these results are doubtful; see the notes after them."], "results": {"r²SCAN": {"specific_resistance_fOhm_m2": 0.696, "conductance_per_fOhm_m2": 0.5877, "perfect_crystal's_ballistic_conductance_per_fOhm_m2": 0.995, "percent_of_channels_reflected": 40.9, "program's_estimate_of_the_k_sum's_error_in_the_conductance_percent": 0.9}, "PBEsol": {"specific_resistance_fOhm_m2": 0.614, "conductance_per_fOhm_m2": 0.63, "perfect_crystal's_ballistic_conductance_per_fOhm_m2": 1.03, "percent_of_channels_reflected": 38.7, "program's_estimate_of_the_k_sum's_error_in_the_conductance_percent": 0.8}, "LAK": {"specific_resistance_fOhm_m2": 0.723, "conductance_per_fOhm_m2": 0.5717, "perfect_crystal's_ballistic_conductance_per_fOhm_m2": 0.974, "percent_of_channels_reflected": 41.3, "program's_estimate_of_the_k_sum's_error_in_the_conductance_percent": 0.9}}, "clean_boundary's_specific_resistance_fOhm_m2": {"r²SCAN": 0.588, "PBEsol": 0.516, "LAK": 0.612}, "added_resistance_fOhm_m2": {"r²SCAN": 0.108, "PBEsol": 0.098, "LAK": 0.11}, "added_as_percent_of_the_clean": {"r²SCAN": 18, "PBEsol": 19, "LAK": 18}, "agreement": "All 3 methods with a value have it raise the resistance, by 18% to 19%.", "in_r²SCAN": {"guest's_neighbours_within_1.25_times_its_shortest_bonds_A": {"Cu": [2.33, 2.42, 2.88], "Al": [2.35, 2.46, 2.72, 2.75]}, "widening_over_the_clean_boundary_A": -0.01, "grains'_slide_from_the_start_A": 0.14, "largest_change_in_a_distance_under_3.5_A_from_the_start_A": 0.08, "guest's_Bader_charge_e": "left out, as the program doubted its basins"}, "notes_on_the_results": {"doubts": ["In r²SCAN and PBEsol and LAK this cell or the clean one lacks the second, refined self-consistent run, so their difference is less sure."]}}], "the_boundary": {"about": "In r²SCAN, for the clean boundary in the periodic bicrystal. A bond joins unlike atoms within 3.2 Å. An atom is disturbed if its neighbours lie, as a root mean square, over a tenth of the shortest bond from their places in either grain. So small an energy is sensitive to the k-points. ", "lattice_constants_A": [6.001, 6.001, 4.8], "energy_J_m2": 0.232, "excess_volume_A3_per_A2": 0.06, "repeat's_area_A2": 82.8, "the_boundary's_plane_is": "no mirror or glide plane", "disturbed_atoms_per_nm2": 41.1, "net_bonds_missing_per_nm2": -7.3, "shortest_distances_A": {"bicrystal": {"Al–Al": 2.61, "Al–Cu": 2.39, "Cu–Cu": 2.39}, "bulk": {"Al–Al": 2.7, "Al–Cu": 2.56, "Cu–Cu": 2.4}}}, "structure_at_1.21_guests_per_nm2": {"guest's_place_among_the_atoms_between_counted_from_0": 48, "repeat_in_the_plane_A": [[8.4873, 4.8752, 0.0], [0.0, 9.7504, 0.0]], "lower_crystal": {"fills_the_heights_below_A": 3.458, "vectors_A": [[0.0, 4.8752, 0.0], [-8.4873, 0.0, 0.0], [4.2436, -1.1814, 2.089]], "atoms_A": [["Cu", 3.226, 9.722, 5.879], ["Cu", 3.226, 8.54, 7.968], ["Al", 1.104, 13.336, 6.545], ["Al", 5.347, 9.802, 7.303], ["Al", 3.996, 12.159, 5.879], ["Al", 2.455, 10.978, 7.968]]}, "atoms_between_A": [["Cu", 3.23, 6.03, 3.785], ["Al", 2.458, 8.469, 3.782], ["Cu", 3.223, 10.909, 3.783], ["Al", 2.461, 3.596, 3.781], ["Cu", 7.476, 6.033, 3.775], ["Al", 8.243, 8.475, 3.769], ["Cu", 7.465, 10.91, 3.774], ["Al", 8.239, 13.346, 3.777], ["Al", 5.342, 9.652, 4.444], ["Al", 5.352, 4.775, 4.447], ["Al", 1.105, 1.25, 5.213], ["Al", 1.106, 6.123, 5.196], ["Cu", 7.467, 4.862, 5.86], ["Al", 6.708, 7.3, 5.851], ["Cu", 7.464, 9.747, 5.85], ["Al", 6.699, 12.183, 5.872], ["Cu", 3.224, 9.735, 5.874], ["Al", 3.986, 2.415, 5.878], ["Cu", 3.23, 4.861, 5.877], ["Al", 3.994, 7.303, 5.875], ["Al", 1.103, 8.48, 6.497], ["Al", 1.101, 3.607, 6.503], ["Al", 5.336, 9.84, 7.282], ["Al", 5.351, 4.953, 7.283], ["Cu", 7.477, 8.556, 7.915], ["Al", 8.296, 11.047, 7.919], ["Al", 8.247, 6.143, 7.939], ["Cu", 3.214, 3.671, 7.956], ["Cu", 7.488, 13.434, 7.965], ["Al", 2.465, 6.119, 7.969], ["Al", 2.422, 11.013, 7.965], ["Cu", 3.212, 8.553, 7.976], ["Al", 5.349, 7.298, 8.582], ["Al", 5.339, 12.204, 8.609], ["Al", 1.082, 3.784, 9.326], ["Al", 1.112, 8.526, 9.333], ["Al", 6.714, 9.929, 9.791], ["Al", 6.641, 4.97, 9.893], ["Al", 3.976, 9.836, 9.971], ["Al", 3.879, 4.907, 10.049], ["Cu", 3.244, 7.335, 10.094], ["Cu", 7.446, 7.385, 10.089], ["Cu", 3.189, 2.487, 10.118], ["Cu", 7.448, 12.275, 10.186], ["Al", 1.096, 6.123, 10.774], ["Al", 1.147, 1.768, 11.259], ["Al", 5.393, 6.831, 11.357], ["Al", 5.263, 11.867, 11.349], ["P", 0.622, 9.255, 11.627], ["Al", 8.244, 8.883, 11.871], ["Cu", 5.769, 9.362, 11.922], ["Cu", 6.894, 4.046, 12.253], ["Al", 3.19, 8.609, 12.246], ["Cu", 3.157, 6.148, 12.313], ["Al", 3.087, 3.524, 12.388], ["Al", 7.374, 11.291, 12.955], ["Al", 7.402, 6.376, 13.288], ["Cu", 1.014, 7.737, 13.472], ["Cu", 0.992, 2.795, 13.641], ["Cu", 5.203, 7.657, 13.676], ["Al", 4.899, 5.183, 13.701], ["Cu", 5.207, 12.523, 13.702], ["Al", 1.413, 5.278, 13.734], ["Al", 1.81, 10.224, 13.907], ["Al", 4.496, 10.189, 13.901], ["Al", 7.276, 8.977, 14.497], ["Al", 7.325, 13.687, 14.659], ["Al", 3.068, 7.564, 15.045], ["Al", 3.081, 2.732, 15.183], ["Cu", 0.989, 8.82, 15.8], ["Cu", 0.954, 3.988, 15.829], ["Al", 0.186, 6.449, 15.863], ["Al", 0.176, 1.553, 15.87], ["Cu", 5.178, 8.835, 15.866], ["Cu", 5.155, 3.988, 15.887], ["Al", 5.966, 6.442, 15.892], ["Al", 5.994, 11.321, 15.891], ["Al", 3.058, 5.313, 16.511], ["Al", 3.07, 10.117, 16.533], ["Al", 7.314, 8.773, 17.31], ["Al", 7.316, 13.644, 17.369], ["Cu", 0.948, 10.027, 17.933], ["Al", 1.714, 7.593, 17.933], ["Al", 1.705, 2.722, 17.939], ["Cu", 0.946, 5.156, 17.947], ["Al", 4.413, 7.601, 17.956], ["Al", 4.41, 2.723, 17.955], ["Cu", 5.19, 10.039, 17.953], ["Cu", 5.182, 5.164, 17.97], ["Al", 7.313, 11.291, 18.625], ["Al", 7.315, 6.423, 18.621], ["Al", 3.06, 5.087, 19.369], ["Al", 3.062, 9.954, 19.373], ["Cu", 5.186, 6.343, 20.043], ["Al", 5.961, 3.9, 20.058], ["Cu", 5.185, 11.213, 20.039], ["Al", 5.962, 8.774, 20.048], ["Cu", 0.945, 6.335, 20.041], ["Al", 0.177, 3.895, 20.04], ["Cu", 0.947, 1.457, 20.038], ["Al", 0.176, 8.771, 20.043], ["Al", 3.065, 2.71, 20.728], ["Al", 3.064, 7.587, 20.727]], "upper_crystal": {"fills_the_heights_above_A": 21.083, "vectors_A": [[0.0, -4.8752, 0.0], [8.4873, 0.0, 0.0], [-4.2436, 1.1814, 2.089]], "atoms_A": [["Cu", 5.188, 5.149, 17.95], ["Cu", 5.188, 6.33, 20.039], ["Al", 7.31, 1.535, 18.615], ["Al", 3.066, 5.069, 19.373], ["Al", 4.418, 2.711, 17.95], ["Al", 5.958, 3.893, 20.039]]}}, "notes_on_the_results": {"doubts": ["Its disturbed atoms lie in separate layers, or spread over more than 9 Å, so it may include a fault beside the named boundary, and its values are those of the whole.", "Few or none of the search's random starts led straight to this form, so a lower one may well exist."]}, "run_times": ["r²SCAN relaxation between two leads, in our DFT code (179 atoms): 13 s on one H200.", "r²SCAN relaxation of a bicrystal and its third vector, in our DFT code, 2 runs (138 atoms): 50 to 86 s each on 32 vCPUs (AMD EPYC, Intel Xeon).", "r²SCAN relaxation between two leads, in our DFT code (179 atoms): 326 s on 32 vCPUs (Intel Xeon).", "r²SCAN transmission in our DFT code, 2 runs (275 atoms): 6,973 to 11,443 s each on 32 vCPUs (AMD EPYC 9755, Intel Xeon).", "PBEsol transmission in our DFT code (275 atoms): 2,573 s on 32 vCPUs (AMD EPYC).", "LAK transmission in our DFT code (275 atoms): 18,179 s on 32 vCPUs (AMD EPYC).", "PBEsol transmission in our DFT code (275 atoms): 301 s on one H100.", "LAK transmission in our DFT code (275 atoms): 427 s on one H100."]}